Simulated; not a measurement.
{"formula": "NiBi3", "space_group": "Pnma", "property": "dilute substitutional solute", "of": {"solute": "Si"}, "method": {"name": "r²SCAN+rVV10 supercell, relaxed in a fixed cell and corrected for its strain", "program": "dft", "known_error": "In pure non-magnetic metals, plain r²SCAN missed 22 measured heats of solution by 0.13 eV on average and up to 0.5, 32 changes of volume by 0.6 Å³ and up to 3.8, with transition metals' the worst, and 18 bindings with a vacancy by 0.07 eV and up to 0.2, and all three heats at saturation were 0.3 to 0.7 eV too high; no compound was checked."}, "notes": ["One atom of Si took the place of one of Bi or Ni in a supercell of 48 atoms that repeats every 9.8 Å, and the atoms were relaxed in the fixed cell. Each of four unlike sites was calculated.", "An element's sites are numbered in the order in which the structure lists them.", "The values leave out spin–orbit coupling."], "caution": "Some of these results are doubtful; see the notes after them.", "structure": {"cell": {"a": 8.84, "b": 4.139, "c": 11.42}, "sites": [["Ni", "4c", 0.0901, 0.25, 0.0176], ["Bi", "4c", 0.3061, 0.25, 0.3873], ["Bi", "4c", 0.3828, 0.25, 0.083], ["Bi", "4c", 0.4044, 0.25, 0.6736]], "relaxed_in": "r²SCAN+rVV10", "starting_structure": "a calculated one from the Materials Project"}, "values": {"replaces": "Bi", "site": ["Bi", "4c", 0.3061, 0.25, 0.3873], "heat_of_solution_from_its_element_eV": 0.37, "chemical_potential_of_the_replaced_atom_for_that_heat_from_its_element_eV": 0.0, "heat_of_solution_at_saturation_eV": 2.15, "change_of_volume_Å3_per_solute_atom": -4.6}, "ground_state": {"method": "r²SCAN+rVV10", "program": "dft", "energy_above_hull_meV_per_atom": 13, "magnetic_order": "none"}, "notes_on_the_results": {"notes": ["Its heat of solution on Bi1 is 0.37 eV, counted from Si (space group Fd-3m). That is for the growth of the host that favours the solute most, with a chemical potential, counted from the element at 0 K, of 0.00 eV for Bi, in equilibrium with elemental Bi. The heat would be 0.47 eV on Bi3, 1.09 eV on Bi2 and 1.59 eV on Ni, in the growth that favours each. At saturation the heat on Bi1 is 2.15 eV, with chemical potentials, counted from the elements at 0 K, of −1.78 eV for Si and 0.00 eV for Bi, in equilibrium with elemental Bi, solid NiBi₂ (structure by analogy) and solid Ni₃Si from the Materials Project. That heat depends on how stable solid NiBi₂ really is, for which only a predicted structure was used. The higher the heat at saturation, the less dissolves.", "With the Si on Bi1, relaxing moves the nearest atoms: 3 Ni by between 0.07 Å inwards and 0.04 Å outwards. The Si ends 0.47 Å off the site, and as nearest neighbours has 3 Ni at 2.36 Å. By the cell's stress and the host's bulk modulus, each atom of Si would shrink the crystal by 4.6 Å³, or 18% of a mean atom's volume. This state has no moments, and no run started with one on the solute.", "On Bi3 the Si would change the volume by −4.9 Å³, and has 3 Ni at 2.37 Å. On Bi2 it would change the volume by −4.5 Å³, and has 1 Ni at 2.27 Å.", "With the Si on Ni, a check fails. Of the 25 atoms over 5.2 Å away, it moves 1 by more than the 0.5 Å that is allowed. The largest such move is Bi's 0.54 Å, so the supercell may be too small for it, or the crystal unstable. That bears only on a much dearer site's figure.", "No site between the atoms was calculated. Each cell was relaxed again after the Si had been pushed 0.3 Å off its place, so that no symmetry could hold it. That gained no more than 0.02 eV. A lower form may still have been missed. Zero-point motion and the entropy of vibrations are left out."]}, "run_times": {"this_property": ["Choice of a supercell: 3 s on 16 vCPUs (AMD EPYC).", "r²SCAN+rVV10 single point (16 atoms, 360 k-points): 61 s on 16 vCPUs (AMD EPYC).", "r²SCAN+rVV10 single point, 14 runs: from 64 s (48 atoms, 18 k-points, spin-polarised) to 5.3 min (48 atoms, 120 k-points) on 16 vCPUs, summing to 39 min.", "r²SCAN+rVV10 relaxation in a fixed cell, 12 runs (48 atoms, 18 k-points): from 57 s (5 steps) to 3.9 min (20 steps) on 16 vCPUs, summing to 23 min.", "Together these used 17 vCPU-hours.", "Its runs, timed or not, include those on the perfect crystal, but not any shared ones behind its elements' energies and its competing phases."]}}